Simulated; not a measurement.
{"formula": "AgPd2F6", "space_group": "C2/m", "property": "relaxed structure and formation energy", "method": {"name": "r²SCAN", "program": "dft", "known_error": "On oxides and halides in our tests, it missed measured formation enthalpies by 0.07 eV per atom and volumes by 1% on average. Its competing phases and elements may have used any of our builds. Put on one zero, their energies agreed within 0.13 meV per atom in nine of ten, but about one magnetic run in fifty ended in another state."}, "notes": ["The hull is built from a list of measured and predicted phases of these elements, in the same method. Most of those were relaxed by a learned potential and then loosely by DFT, which in a few left the potential's cell as it was.", "In our tests the cohesive energies of 22 transition metals missed by 0.4 eV per atom on average, and a compound carries its elements' errors in proportion.", "A label such as F1 counts that element's sites, in the structure's order.", "The formation energy is relative to fcc Ag, fcc Pd (ferromagnetic in r²SCAN, unlike the real metal; the moments lower that metal by about 10 meV per Pd atom) and F₂ molecules.", "r²SCAN can choose the wrong magnetic order, or give one to a crystal that really has none."], "caution": "Some of these results are doubtful; see the notes after them.", "structure": {"cell": {"a": 6.607, "b": 10.882, "c": 4.787, "beta": 118.41}, "sites": [["Ag", "2a", 0, 0, 0], ["Pd", "4f", 0.25, 0.25, 0.5], ["F", "4h", 0, 0.1476, 0.5], ["F", "8j", 0.2367, 0.3644, 0.8054]], "relaxed_in": "r²SCAN", "before_relaxation": {"source": "a calculated one from the Alexandria database", "space_group": "C2/m", "cell": {"a": 6.689, "b": 10.381, "c": 5.6, "beta": 117.47}, "sites": [["Ag", "2a", 0, 0, 0], ["Pd", "4f", 0.25, 0.25, 0.5], ["F", "4h", 0, 0.1417, 0.5], ["F", "8j", 0.2402, 0.3571, 0.7867]]}}, "values": {"formation_energy_eV_per_atom": -1.32, "energy_above_hull_meV_per_atom": 104, "cohesive_energy_eV_per_atom": 3.14, "band_gap_eV": 0.12, "gap_is_direct": false, "least_direct_gap_eV": 0.28, "density_g_per_cm3": 4.77, "volume_Å3_per_atom": 16.82, "magnetic_order": "ferromagnetic", "kind_of_order_is_decided_in_this_method": false, "net_moment_μB_per_formula_unit": 1.0, "dimensions_of_bonding": 3, "is_polar": false, "nearest_neighbours_Å": {"Pd–F": 1.95, "Ag–F": 2.13}, "neighbours": {"Ag": "8 F (4 at 2.13 and 4 at 2.88 Å) [AgF₄ square]", "Pd": "4 F (2 at 1.95 and 2 at 1.99 Å) [PdF₄ square]", "F1": "2 Pd at 1.99 Å (112° apart) and 2 Ag at 2.88 Å", "F2": "1 Pd at 1.95 Å and 1 Ag at 2.13 Å (Pd–F–Ag 117°)"}, "shortest_distances_of_other_pairs_Å": {"Pd–Pd": 3.3, "Ag–Pd": 3.48}, "lowest_mixture_of_other_formulas": [{"formula": "PdF2", "space_group": "Pa-3", "share_of_atoms": 0.5, "formation_energy_eV_per_atom": -1.412, "structure_is_from": "the Materials Project"}, {"formula": "Ag2PdF6", "space_group": "P4_2/mnm", "share_of_atoms": 0.5, "formation_energy_eV_per_atom": -1.435, "structure_is_from": "OQMD"}], "energy_above_that_mixture_meV_per_atom": 104}, "notes_on_the_results": {"notes": ["DFT reaches this structure both by itself and after a learned potential has taken the relaxation's first steps. No distortion of lower symmetry was looked for, except any that an order of spins or orbitals brings, so the crystal may be unstable against one.", "Through its 8 F, Ag shares edges with 2 Ag and 4 Pd, and corners with 4 Pd. Through its 4 F, Pd shares edges with 2 Ag, and corners with 2 Ag and 2 Pd (Pd–F–Pd 112°).", "Another structure of this formula, one from Alexandria in space group P4_2/mnm, lies 62 meV per atom below the crystal. That structure has a formation energy of −1.382 eV per atom and 14.3 Å³ per atom, and is listed with 18 atoms in its primitive cell. On its own mesh of k-points, that structure's gap is 0.2 eV in r²SCAN (a full calculation may find another magnetic order, and a gap that differs by about 1 eV).", "The PdF₂ in the mixture lies 2 meV per atom below its usual form, which is in space group P4_2/mnm (COD 2310524).", "The magnetic order is undecided, since the lowest states are too close to rank with confidence.", "The gap depends on the order: in r²SCAN and on the same k-points, another state, with opposed spins and no net moment, has a gap that is 0.13 eV wider.", "The band gap runs from the top of the valence bands at Γ in the majority spin to the bottom of the conduction bands at the zone-boundary point k = (0, 0, 0.5) in the other. The least direct gap within one spin lies at the zone-boundary point k = (0, 0, 0.5). Here k is in the reciprocal axes of the conventional cell.", "Without a U, the gap in r²SCAN of a compound with moments on an open d shell can be several times too narrow."]}, "run_times": {"relaxation_and_ground_state": ["The learned potential PET-MAD, first guess at the structure, which DFT may not use (9 atoms): 12 s on 4 vCPUs (AMD EPYC).", "r²SCAN single point, 14 runs: from 8 s (9 atoms, 80 k-points, light settings) to 18 s (9 atoms, 120 k-points, spin-polarised, light settings) on 4 vCPUs (AMD EPYC), summing to 3.5 min.", "r²SCAN single point, 9 runs (spin-polarised): from 10 s (9 atoms, 288 k-points) to 16 s (18 atoms, 144 k-points) on 16 vCPUs (AMD EPYC), summing to 1.7 min.", "r²SCAN relaxation, 3 runs (9 atoms, spin-polarised): from 7 s (60 k-points, 2 steps) to 19 s (240 k-points, 6 steps) on 16 vCPUs (AMD EPYC), summing to 39 s.", "r²SCAN single point with band energies, 2 runs (9 atoms, 288 k-points, spin-polarised): 13 s (bands at 10 k-points) and 22 s (bands at 222 k-points) on 16 vCPUs (AMD EPYC).", "Together these used 62 vCPU-minutes."]}}